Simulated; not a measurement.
{"formula": "Hg2Cd3SeS4", "space_group": "I-4m2", "property": "point defect", "of": {"defect": "Se vacancy"}, "method": {"name": "r²SCAN+rVV10 supercell at one k-point, searched from several starting structures in PBEsol, corrected for its size, and set against HSE06's band edges", "program": "VASP 6.6.1, with our DFT code for the band edges and the permittivity, and pydefect 0.10.1 for the correction", "known_error": "Seven anion vacancies' levels were 0.6 eV from measured ones on average; formation energies were 0.5 eV off for Schottky and Frenkel pairs, nearly all in halides, and a like calculation of neutral oxygen vacancies was 0.8 eV off."}, "caution": "Some of these results are doubtful; see the notes after them.", "structure": {"cell": {"a": 4.186, "c": 29.56}, "sites": [["Hg", "4e", 0, 0, 0.1953], ["Cd", "2a", 0, 0, 0], ["Cd", "4e", 0, 0, 0.4029], ["Se", "2c", 0, 0.5, 0.25], ["S", "4f", 0, 0.5, 0.0486], ["S", "4f", 0, 0.5, 0.6455]], "relaxed_in": "r²SCAN+rVV10", "starting_structure": "a calculated one, made by putting other elements into a structure from the Materials Project or the Crystallography Open Database and relaxing it with the learned potential PET-OMat"}, "values": {"host_band_gap_eV": 1.04, "stable_charges": [2, 0], "further_charges_may_be_stable": true, "transition_levels": [{"charges": "+2/0", "above_valence_band_eV": 0.56, "below_conduction_band_eV": 0.48}], "formation_energy_with_fermi_level_at_valence_band_top_eV": {"+2": -0.31, "0": 0.8}, "formation_energy_with_fermi_level_in_mid_gap_eV": 0.73, "growth_for_these_energies": {"favours_the_defect": "most", "chemical_potentials_from_elements_at_0_K_eV": {"Se": -0.51}, "in_equilibrium_with": ["the phases into which the crystal would decompose, in its place", "elemental Hg", "solid HgSe from the Materials Project"]}, "opposite_growth": {"chemical_potentials_from_elements_at_0_K_eV": {"Se": -0.02}, "in_equilibrium_with": ["the phases into which the crystal would decompose, in its place", "elemental S", "solid HgS from the Materials Project", "solid HgSe from the Materials Project"], "adds_to_formation_energy_eV": 0.48}}, "ground_state": {"method": "r²SCAN+rVV10", "program": "our DFT code", "energy_above_hull_meV_per_atom": 20, "magnetic_order": "none"}, "notes_on_the_results": {"notes": ["Charges from +2 to 0 were calculated, in a supercell of 90 atoms whose images lie 12.6 Å apart. There, at one mean-value k-point, away from Γ, VASP relaxed seven defect structures with PBEsol, and then, with r²SCAN+rVV10, the best at each charge that the defect held. A relaxation stops, often at its first step in the second functional, once it is predicted to gain under 4 meV more in the first or 8 meV in the second, and that gain is counted. One that runs out of steps may have up to 50 meV left. The size correction (after Kumagai and Oba) uses a static permittivity taken as 11.5 to 13.9 by axis. In our DFT code's perturbation theory with r²SCAN a polar vibration is too near zero in frequency to fix the permittivity, and that vibration is taken as real and very soft. That functional gives this crystal a direct gap of only 0.53 eV, so the permittivity is a rough one, from a coarse k-mesh that avoids the points of high symmetry.", "Aligned by the mean electrostatic potential, HSE06's valence-band top lies 0.30 eV below r²SCAN+rVV10's, and its conduction-band bottom 0.26 eV above r²SCAN+rVV10's, whose gap is 0.48 eV with the supercell's settings. These values leave out spin–orbit coupling, which narrows the ground state's gap by 0.04 eV. Unless it is said below, a deep level stays put while those edges move, so its depth changes by that edge's shift.", "The level (+2/0) takes more than one electron at once (negative U), and there the charge +1 lies 0.45 eV higher by a hydrogen-like estimate.", "At a charge of +2, its 4 nearest Hg (at first 2.64 Å away) move about 0.55 Å outwards. At a charge of 0, its 4 nearest Hg (at first 2.64 Å away) move by up to 0.3 Å outwards and 0.9 Å inwards.", "These energies put the crystal 20 meV per atom above its competing phases of other formulas, which is within the functional's error, so it is taken as level with them, which narrows the chemical potentials' range or fixes them.", "No run was made at a negative charge, since the search stops where PBEsol shows no level of the defect's own for more electrons, so such a state isn't ruled out.", "With the Fermi level less than 0.16 eV above the valence-band top its energy is below zero, so it would form until it had pushed the Fermi level back.", "The remaining notes are on the crystal's structure and ground state.", "In r²SCAN+rVV10, a gap as narrow as this crystal's is often half the real one, or less."]}, "run_times": {"this_property": ["Our DFT code, r²SCAN single point, 2 runs (10 atoms): 9 s (49 k-points) and 26 s (243 k-points) on 4 vCPUs (AMD EPYC).", "Our DFT code, r²SCAN single point with band energies, 3 runs (10 atoms): from 12 s (81 k-points, bands at 4 k-points) to 31 s (128 k-points, bands at 74 k-points) on 4 vCPUs (AMD EPYC), summing to 60 s.", "Our DFT code, HSE06 single point with band energies (10 atoms, 81 k-points, bands at 1 k-point): 2.1 min on 16 vCPUs (AMD EPYC).", "Our DFT code, r²SCAN DFPT permittivity and Born charges with their ground state (10 atoms, 49 k-points): 16 min on 4 vCPUs (Intel Xeon Platinum 8375C).", "Our DFT code, r²SCAN DFPT Γ-point phonons with their ground state (10 atoms, 49 k-points): 49 min on 4 vCPUs (AMD EPYC).", "pydefect, finite-size charge corrections, 5 runs: 2 s each on 4 vCPUs, summing to 10 s.", "Its runs, timed or not, include those on the perfect crystal, and any on an element, but not those behind its hull of competing phases."]}}